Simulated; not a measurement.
{"formula": "Ag2BiO3", "space_group": "Pnn2", "property": "Seebeck coefficient against doping and temperature", "of": {"carriers": "electrons"}, "method": {"name": "Boltzmann equation at a constant relaxation time, on r²SCAN's bands with spin–orbit coupling", "program": "The DFT code and BoltzTraP2 26.3.1", "known_error": "In our tests on 18 doped crystals with gaps under 1 eV in r²SCAN, it missed 76 measured coefficients by 24 μV/K in the median, and nine in ten by under 100. Our checks add no k-points between the lines that a note describes, so a value can occasionally be off by several times what they show, above all where many bands cross near an edge, as in a supercell."}, "notes": ["Each mass is that of one parabolic band with as many electrons and the same conductivity or Seebeck coefficient. Those are of the electrons alone, and count the undoped crystal's own among them.", "The values without an axis are for grains of all orientations side by side.", "While one sign of carrier conducts, the coefficient depends on how the relaxation time changes with energy, and not on its length. The second set of values has scattering in proportion to the density of states, which in doped crystals missed measurements by more, nearly always falling short, and sometimes had the wrong sign.", "The highest power factor is sought among the dopings of 10¹⁷ to 10²¹ per cm³ that give the coefficient the carriers' own sign, and leave the Fermi level within 0.5 eV of the gap.", "Doping only moves the Fermi level in the static crystal's bands, which is crude at 10²¹ per cm³. Phonon drag and polarons are left out, and whether the crystal can be so doped or so heated isn't calculated.", "The remaining notes are on the crystal's structure and ground state.", "r²SCAN puts Cu's and Ag's filled d levels too high, so such a compound's gap is typically 0.8 to 1.5 eV too narrow, and can close."], "caution": "Some of these results are doubtful; see the notes after them.", "values": {"net_doping_per_cm3": [1e+18, 1e+19, 1e+20, 1e+21], "seebeck_coefficient_microvolt_per_K": {"300 K": [-657, -459, -263, -81], "600 K": [-718, -527, -329, -137], "900 K": [80, -479, -361, -164]}, "seebeck_coefficient_with_scattering_by_density_of_states_microvolt_per_K": {"300 K": [-602, -404, -214, -51], "600 K": [-658, -490, -293, -108], "900 K": [377, -300, -332, -142]}, "seebeck_coefficient_by_axis_microvolt_per_K": {"a": {"300 K": [-668, -470, -276, -102], "600 K": [-738, -546, -348, -156], "900 K": [-3, -509, -376, -178]}, "b": {"300 K": [-649, -451, -254, -69], "600 K": [-705, -513, -314, -119], "900 K": [96, -462, -345, -146]}, "c": {"300 K": [-666, -467, -270, -85], "600 K": [-725, -536, -339, -148], "900 K": [125, -476, -372, -177]}}, "conductivity_over_relaxation_time_1e18_per_ohm_m_s": {"300 K": [0.011, 0.11, 1.0, 7.6], "600 K": [0.0073, 0.072, 0.71, 5.8], "900 K": [0.028, 0.059, 0.53, 4.6]}, "conductivity_over_relaxation_time_by_axis_1e18_per_ohm_m_s": {"a": {"300 K": [0.0071, 0.071, 0.69, 5.8], "600 K": [0.0056, 0.055, 0.55, 4.9], "900 K": [0.02, 0.048, 0.45, 4.1]}, "b": {"300 K": [0.017, 0.17, 1.6, 11], "600 K": [0.011, 0.11, 1.0, 8.0], "900 K": [0.038, 0.081, 0.72, 6.0]}, "c": {"300 K": [0.0076, 0.076, 0.75, 5.8], "600 K": [0.0056, 0.055, 0.54, 4.6], "900 K": [0.025, 0.048, 0.43, 3.8]}}, "undoped_seebeck_coefficient_microvolt_per_K": {"600 K": 339, "900 K": 243}, "undoped_seebeck_coefficient_with_scattering_by_density_of_states_microvolt_per_K": {"600 K": 687, "900 K": 441}, "undoped_seebeck_coefficient_by_axis_microvolt_per_K": {"a": {"600 K": 243, "900 K": 173}, "b": {"600 K": 304, "900 K": 257}, "c": {"600 K": 453, "900 K": 275}}, "undoped_conductivity_over_relaxation_time_1e18_per_ohm_m_s": {"600 K": 0.00096, "900 K": 0.03}, "undoped_conductivity_over_relaxation_time_by_axis_1e18_per_ohm_m_s": {"a": {"600 K": 0.00064, "900 K": 0.021}, "b": {"600 K": 0.0013, "900 K": 0.041}, "c": {"600 K": 0.00094, "900 K": 0.027}}, "undoped_carriers_of_each_sign_per_cm3": {"600 K": 4e+16, "900 K": 1.7e+18}, "fermi_level_above_the_conduction_band_bottom_eV": {"300 K": [-0.14, -0.08, -0.01, 0.08], "600 K": [-0.33, -0.21, -0.09, 0.05], "900 K": [-0.49, -0.37, -0.19, 0.01]}, "conductivity_mass_in_electron_masses": {"300 K": [2.7, 2.7, 2.7, 3.7], "600 K": [3.9, 3.9, 4.0, 4.8], "900 K": [5.2, 5.2, 5.3, 6.1]}, "seebeck_mass_in_electron_masses": {"300 K": [3.6, 3.5, 3.5, 2.8], "600 K": [3.0, 3.0, 3.0, 2.7], "900 K": [2.6, 2.6, 2.6, 2.3]}, "highest_power_factor_over_relaxation_time_1e10_W_per_m_K2_s": {"300 K": 8.6, "600 K": 12, "900 K": 13}, "doping_at_that_power_factor_per_cm3": {"300 K": 3e+20, "600 K": 5e+20, "900 K": 7e+20}, "seebeck_coefficient_at_that_power_factor_microvolt_per_K": {"300 K": -177, "600 K": -187, "900 K": -194}, "gap_of_these_bands_eV": 0.92}, "structure": {"cell": {"a": 6.041, "b": 6.302, "c": 9.595}, "sites": [["Ag", "4c", 0.0278, 0.2532, 0], ["Ag", "4c", 0.2467, 0.0011, 0.2569], ["Bi", "2a", 0, 0, 0.6459], ["Bi", "2b", 0, 0.5, 0.3554], ["O", "4c", 0.1085, 0.7139, 0.5075], ["O", "4c", 0.1738, 0.6844, 0.1968], ["O", "4c", 0.1969, 0.8214, 0.8186]], "relaxed_in": "r²SCAN", "starting_structure": "a measured one from the Crystallography Open Database"}, "ground_state": {"method": "r²SCAN", "program": "dft", "energy_above_hull_meV_per_atom": 0, "magnetic_order": "none"}, "notes_on_the_results": {"notes": ["The undoped crystal's own electrons and holes change the coefficient by 10 μV/K or more up to 10¹⁹ per cm³ at 900 K, and the second set's often at heavier doping and lower temperature too. Those values, of which some even have their sign reversed, hang on the gap, and on giving electrons and holes the same relaxation time. r²SCAN usually makes a gap too narrow. HSE06 gives these bands a gap of 1.50 eV.", "The bands have a gap of 0.92 eV, against a gap of 0.97 eV without spin–orbit coupling.", "Within 0.3 eV of their bottom, the conduction bands have minima at the zone-boundary point k = (0.5, 0.5, 0.5) (one valley), at a point near k = (0.2, 0.35, 0) (4 valleys, in one spin–orbit branch, 0.01 eV higher), at a point near k = (0, 0, 0.31) (2 valleys, in one spin–orbit branch, 0.10 eV higher), at the zone-boundary point k = (0, 0, 0.5) (one valley, 0.14 eV higher) and further off at other points. Here k is in the reciprocal axes of the conventional cell. Valleys with a barrier of under 15 meV between them count as one. Where the coupling parts the spins, a valley that is named for a point may lie beside it. Where two bands cross, the interpolation can make the crossing look like a valley.", "The sums count the calculated bands' states within 1.2 eV of the band edges, with BoltzTraP2's limit on the Fermi function's argument (fd._FD_XMAX) set to 60. For the second set, our script finds the mean squared velocity at each energy in bins of 0.005 meV, on up to eight randomly shifted k-meshes.", "BoltzTraP2 interpolated the bands from 558 k-points that symmetry leaves distinct, and misses further points near the edges by about 1 meV. The crystal's lattice planes lie up to 9.6 Å apart, so each k-point near a band edge was put on a line of 16 across the zone, at right angles to those planes. As a check, the sums were repeated with lines of half as many, and with a Fourier series that is smoother from one line to the next, each time with other random shifts. That changes the given tables of Seebeck coefficients and conductivities by 3% or less, with a coefficient's size taken as at least 86 μV/K and at most 500.", "The undoped values hang on the gap, and the coefficient above all on the assumption that electrons and holes have the same relaxation time. At 600 K they hold only for a perfect crystal, since a real one's defects can outnumber so few carriers. At 300 K so few carriers cross the gap that they aren't given."]}, "run_times": {"this_property": ["r²SCAN+SOC single point with band energies (24 atoms, 24 k-points, bands at 30 k-points): 3.4 min on 4 vCPUs (Intel Xeon Platinum 8488C).", "r²SCAN+SOC single point with band energies, 2 runs (24 atoms, 24 k-points): 36 s (bands at 8 k-points) and 2.8 min (bands at 133 k-points) on 16 vCPUs (AMD EPYC).", "r²SCAN+SOC single point with band energies, 3 runs (24 atoms, 24 k-points): from 6.6 min to 12 min (both of those: bands at 142 k-points) on 16 vCPUs (Intel Xeon), summing to 28 min.", "BoltzTraP2, band interpolation and Boltzmann transport, 3 runs (24 atoms, 26 bands): from 12 s (308 irreducible k-points) to 19 s (558 irreducible k-points) on 4 vCPUs (AMD EPYC), summing to 49 s.", "BoltzTraP2, band interpolation and search for valleys (24 atoms, 26 bands, 139 irreducible k-points): 2 s on 4 vCPUs (Intel Xeon).", "Together these used 8.7 vCPU-hours."]}}